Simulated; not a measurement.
{"formula": "TaNi15Ge4", "space_group": "P4/mmm", "property": "electric field gradients and quadrupole couplings", "method": {"name": "r²SCAN", "program": "our DFT code", "known_error": "In our tests on 74 crystals, 83 quadrupole couplings of various elements lay typically 10% from the measured ones, and within 25% four times in five, though small ones can be far off."}, "notes": ["The gradients are for atoms at rest. Vzz is the tensor's principal value of largest size. A coupling is the size of eQVzz/h, for the isotope's tabulated quadrupole moment Q (Stone, IAEA, INDC(NDS)-0833, 2021). A site's number counts its element's sites in the structure's order.", "Spin–orbit coupling is left out, which can move the gradients at and beside Ta. In our tests it moved some heavy elements' by next to nothing, and Bi's in Bi₂Se₃ by over half."], "caution": "Some of these results are doubtful; see the notes after them.", "values": {"sites": {"Ta": {"Vzz_1e21_V_per_m2": 5.02, "asymmetry": 0.0, "isotope": "181Ta", "quadrupole_coupling_size_MHz": 385, "highest_NQR_line_MHz": 82.5}, "Ni1": {"Vzz_1e21_V_per_m2": -4.0, "asymmetry": 0.0, "isotope": "61Ni", "quadrupole_coupling_size_MHz": 15.7, "highest_NQR_line_MHz": 7.83}, "Ni2": {"Vzz_1e21_V_per_m2": -5.18, "asymmetry": 0.09, "isotope": "61Ni", "quadrupole_coupling_size_MHz": 20.3, "highest_NQR_line_MHz": 10.2}, "Ni3": {"Vzz_1e21_V_per_m2": -4.81, "asymmetry": 0.0, "isotope": "61Ni", "quadrupole_coupling_size_MHz": 18.8, "highest_NQR_line_MHz": 9.42}, "Ni4": {"Vzz_1e21_V_per_m2": -5.36, "asymmetry": 0.0, "isotope": "61Ni", "quadrupole_coupling_size_MHz": 21.0, "highest_NQR_line_MHz": 10.5}, "Ni5": {"Vzz_1e21_V_per_m2": -4.46, "asymmetry": 0.12, "isotope": "61Ni", "quadrupole_coupling_size_MHz": 17.5, "highest_NQR_line_MHz": 8.75}, "Ni6": {"Vzz_1e21_V_per_m2": -5.13, "asymmetry": 0.06, "isotope": "61Ni", "quadrupole_coupling_size_MHz": 20.1, "highest_NQR_line_MHz": 10.1}, "Ge1": {"Vzz_1e21_V_per_m2": 0.75, "asymmetry": 0.0, "Vzz_axis": "along c", "isotope": "73Ge", "quadrupole_coupling_size_MHz": 3.57, "highest_NQR_line_MHz": 0.596}, "Ge2": {"Vzz_1e21_V_per_m2": 0.06, "asymmetry": 0.0, "Vzz_axis": "along c", "isotope": "73Ge", "quadrupole_coupling_size_MHz": 0.261, "highest_NQR_line_MHz": 0.044}}}, "structure": {"cell": {"a": 3.559, "c": 17.728}, "sites": [["Ta", "1a", 0, 0, 0], ["Ni", "1c", 0.5, 0.5, 0], ["Ni", "2e", 0, 0.5, 0.5], ["Ni", "2h", 0.5, 0.5, 0.2024], ["Ni", "2h", 0.5, 0.5, 0.4006], ["Ni", "4i", 0, 0.5, 0.1029], ["Ni", "4i", 0, 0.5, 0.3018], ["Ge", "2g", 0, 0, 0.2054], ["Ge", "2g", 0, 0, 0.4018]], "relaxed_in": "r²SCAN", "starting_structure": "a calculated one from the Alexandria database"}, "ground_state": {"method": "r²SCAN", "program": "our DFT code", "energy_above_hull_meV_per_atom": 0, "magnetic_order": "none"}, "notes_on_the_results": {"notes": ["At Ge2, a coarser mesh of k-points changes the gradient by 15%.", "By Löwdin's projections, Ge1's p orbital along the axis of Vzz holds 1.05 electrons, and the two across it 1.06 each on average; Ge2's p orbital along the axis of Vzz holds 1.03 electrons, and the two across it 1.04 each on average. These counts move charge from anions to cations, so they compare only between sites with like neighbours, and to about 0.03 electron. In our tests an imbalance of under 0.2 electron followed the gradient poorly.", "The gradient at Ni1, Ni2, Ni3, Ni4, Ni5 and Ni6 is less sure than the known error says. In our repeats of gradients over 0.3 × 10²¹ V/m² that passed our other checks, our DFT code's and VASP's sizes differed by over a quarter at 17 of 48 sites of Ni and 12 of 44 of Ir, against 4% of all others.", "At Ta, Ni1, Ni2, Ni3, Ni4, Ni5 and Ni6, a coarser mesh of k-points may change the gradient by up to a quarter, or by 0.04 × 10²¹ V/m² where it is small."]}, "run_times": {"this_property": ["Our DFT code, r²SCAN single point with electric field gradients, 2 runs (20 atoms): 25 s (392 k-points) and 38 s (900 k-points) on 16 vCPUs (AMD EPYC).", "Our DFT code, r²SCAN single point (20 atoms, 1,014 k-points): 46 s on 16 vCPUs (AMD EPYC).", "Together these used 29 vCPU-minutes."]}}